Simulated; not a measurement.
{"formula": "Ni2HfAl", "space_group": "Fm-3m", "property": "orbital make-up of the electronic states", "method": {"name": "r²SCAN, with Löwdin's projections of the states", "program": "our DFT code", "known_error": "In our tests on 61 crystals, our DFT code and VASP agreed within 0.05 eV on a centre and 1 point on a share nine times in ten, but another choice of orbitals often changes a share by 10 to 60% of itself, and typically moves a centre by 0.1 eV, or by 0.3 for an early metal's d and 0.7 for a metal's p."}, "notes": ["Our DFT code projects the states on free atoms' orbitals, made orthogonal by Löwdin's method, and our own script averages over energy, so counts and shares are approximate.", "A shell's centre is the mean energy of the middle 80% of its filled states, over all its element's atoms, and its marks are the means around their 10% and 90% points. Its count includes its share of the bonds, so a formally empty shell has one too.", "Energies are from the Fermi level, and states are counted down to −12 eV, or −17 for Hf 5d and Al 3p. A shell may have gaps between its marks, so its centre is a mean and needn't be a level. Weight in a distant band can pull a mark far out, and the centre too.", "Densities of states are of both spins, and are converged to about 5%, except beside narrow peaks and in dips. Those at the Fermi level are averaged over about 0.1 eV, so beside a steep edge they take in its tail.", "The rest of the states lies in shells that aren't named, such as most elements' outer s, or in no orbital, as between the atoms. Most metals' empty p shells aren't projected on, so their neighbours' counts and shares take in part of that weight.", "These states are calculated without spin–orbit coupling, which would split Hf 5d.", "The remaining notes are on the crystal's structure and ground state.", "A real form can lie above another if it is made at high pressure or temperature. DFT can also misrank two forms, as r²SCAN puts rutile above anatase, and hcp Co above bcc."], "structure": {"cell": {"a": 6.042}, "sites": [["Ni", "8c", 0.25, 0.25, 0.25], ["Hf", "4a", 0, 0, 0], ["Al", "4b", 0.5, 0.5, 0.5]], "relaxed_in": "r²SCAN", "starting_structure": "a calculated one from the Materials Project"}, "values": {"filled_shells": {"Ni 3d": {"electrons_per_atom": 8.8, "centre_eV": -2.3, "lower_mark_eV": -3.6, "upper_mark_eV": -1.0}, "Hf 5d": {"electrons_per_atom": 3.2, "centre_eV": -3.09, "lower_mark_eV": -5.8, "upper_mark_eV": -0.7}, "Al 3p": {"electrons_per_atom": 2.6, "centre_eV": -3.49, "lower_mark_eV": -6.2, "upper_mark_eV": -0.8}}, "states_at_the_fermi_level_per_eV_per_atom": 0.67, "mean_states_per_eV_per_atom_in_ranges_from_the_fermi_level": {"−1.5 to 0 eV": 0.59, "−0.3 to 0 eV": 0.65, "0 to 0.3 eV": 0.69, "0 to 1.5 eV": 0.38}, "shares_at_the_fermi_level_percent": {"Ni 3d": 52, "Hf 5d": 27, "Al 3p": 13, "the rest": 8}, "states_at_the_fermi_level_per_eV_per_atom_of_its_element": {"Ni 3d": 0.7, "Hf 5d": 0.72, "Al 3p": 0.36}}, "ground_state": {"method": "r²SCAN", "program": "our DFT code", "energy_above_hull_meV_per_atom": 17, "magnetic_order": "none"}, "notes_on_the_results": {"notes": ["Within 1.5 eV of the Fermi level the density of states, per eV and atom and averaged over about 0.1 eV, is highest (1.22) at −0.70 eV. It stays above half of that from −0.88 to +0.28 eV. Within 1.5 eV of the Fermi level it is lowest (0.11) at −1.10 eV.", "The remaining notes are on the crystal's structure and ground state.", "The crystal lies 17 meV per atom above another structure of this formula, one from Alexandria in space group P6_3/mmc."]}, "run_times": {"this_property": ["Our DFT code, r²SCAN single point with density of states (4 atoms, 10×10×10 k-mesh, 19×19×19 k-mesh for the density of states): 6 s on 4 vCPUs (AMD EPYC)."]}}